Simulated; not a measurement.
{"formula": "Tl3Rh3NpS8", "space_group": "R-3m", "property": "band gap", "method": {"name": "HSE06, without phonons or spin–orbit coupling", "program": "dft", "known_error": "We have no test on such magnets, and in our tests on four magnetic dioxides of actinides HSE06 missed the measured gap by 0.3 eV on average."}, "notes": ["Spin–orbit coupling, which is left out, may narrow or close this gap.", "In our tests on 202 insulators with thallium, it took 0.15 eV off the gap in the median, and up to 1.0.", "HSE06 with spin–orbit coupling isn't set up here for magnets.", "Coordinates of k are in the reciprocal axes of the conventional cell.", "The remaining notes are on the crystal's structure and ground state.", "A partly filled 5f shell has several states in r²SCAN, and a calculation can end in one that is up to 0.1 eV per atom above the lowest, with another gap and another ranking of the magnetic orders.", "The ground state's moments on neptunium are the spins alone, without the orbital moments that spin–orbit coupling brings. The real moments on neptunium, and their order, may be quite different, or they may vanish.", "r²SCAN puts the filled 5f levels of neptunium too high and the empty ones too low, which can close a gap, and then makes its magnetic order unreliable.", "r²SCAN can give a metal moments that are too large, or that the real one lacks, and can choose the wrong order."], "caution": "Some of these results are doubtful; see the notes after them.", "structure": {"cell": {"a": 7.173, "c": 22.222}, "sites": [["Tl", "9d", 0.5, 0, 0.5], ["Rh", "9e", 0.5, 0, 0], ["Np", "3a", 0, 0, 0], ["S", "6c", 0, 0, 0.2797], ["S", "18h", 0.1511, 0.8489, 0.6034]], "relaxed_in": "r²SCAN", "starting_structure": "a calculated one from the Alexandria database"}, "values": {"band_gap_eV": 0.4, "gap_type": "direct", "valence_top_at": "zone-boundary point k = (0, 0, 1.5)", "conduction_bottom_at": "zone-boundary point k = (0, 0, 1.5)", "least_direct_gap_eV": 0.4, "band_gap_with_spin_orbit_eV": null}, "ground_state": {"method": "r²SCAN", "program": "dft", "energy_above_hull_meV_per_atom": 63, "band_gap_eV": 0.0, "band_gap_with_spin_orbit_eV": 0.0, "magnetic_order": "ferromagnetic", "kind_of_order_is_decided_in_this_method": false}, "notes_on_the_results": {"notes": ["Both edges belong to the minority spin.", "HSE06's state is the lower of two that were found with the d or f orbitals filled differently, by 8 meV per atom.", "The remaining notes are on the crystal's structure and ground state.", "The magnetic order is undecided, since the lowest states are too close to rank with confidence.", "Spin–orbit coupling takes the ground state's density of states at the Fermi level from 0.20 to 0.32 per eV per atom."]}, "run_times": {"this_property": ["HSE06 single point with band energies (15 atoms, 48 k-points, bands at 7 k-points, spin-polarised): 9.1 min on 16 vCPUs (Intel Xeon).", "HSE06 single point with band energies, 2 runs (15 atoms, 48 k-points, spin-polarised): 5.6 min (bands at 7 k-points) and 5.7 min (bands at 8 k-points) on 32 vCPUs (Intel Xeon).", "PBEsol+U single point, 2 runs (15 atoms, 2×2×2 k-mesh, spin-polarised): 24 to 71 s each on 4 vCPUs (Intel Xeon).", "PBEsol+U search for the lowest filling of the orbitals (15 atoms, 2×2×2 k-mesh, spin-polarised, light settings): 3.9 min on 4 vCPUs (Intel Xeon).", "Together these used 8.8 vCPU-hours."]}}